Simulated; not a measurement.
{"formula": "AgCuHgGeSe4", "space_group": "I-4", "property": "band gap", "method": {"name": "HSE06, without phonons or spin–orbit coupling, but for the values that name the coupling", "program": "dft", "known_error": "In our tests on 80 compounds of Cu or Ag, HSE06 missed the measured gap by 0.35 eV on average, and was usually too narrow."}, "notes": ["The change that spin–orbit coupling makes to the gap is from HSE06 made self-consistent with it.", "The remaining notes are on the crystal's structure and ground state.", "r²SCAN+rVV10 puts Cu's and Ag's filled d levels too high, so such a compound's gap is typically 0.6 to 1.1 eV too narrow, and can close."], "caution": "Some of these results are doubtful; see the notes after them.", "values": {"band_gap_eV": 0.42, "gap_type": "direct", "valence_top_at": "Γ", "conduction_bottom_at": "Γ", "least_direct_gap_eV": 0.42, "band_gap_with_spin_orbit_eV": 0.34, "least_direct_gap_with_spin_orbit_eV": 0.34}, "structure": {"cell": {"a": 5.891, "c": 11.251}, "sites": [["Ag", "2a", 0, 0, 0], ["Cu", "2b", 0, 0, 0.5], ["Hg", "2c", 0, 0.5, 0.25], ["Ge", "2d", 0, 0.5, 0.75], ["Se", "8g", 0.2118, 0.2559, 0.6209]], "relaxed_in": "r²SCAN+rVV10", "starting_structure": "a calculated one from the Open Quantum Materials Database"}, "ground_state": {"method": "r²SCAN+rVV10", "program": "dft", "energy_above_hull_meV_per_atom": 12, "band_gap_eV": 0.0, "band_gap_with_spin_orbit_eV": 0.0, "magnetic_order": "none"}, "notes_on_the_results": {"notes": ["In so narrow a gap the coupling may have inverted the bands, which this calculation doesn't check."]}, "run_times": {"this_property": ["HSE06 single point with band energies, 2 runs (8 atoms, 75 k-points): 56 s (bands at 3 k-points) and 85 s (bands at 1 k-point) on 16 vCPUs (AMD EPYC).", "HSE06 single point (8 atoms, 75 k-points): 66 s on 16 vCPUs (Intel Xeon).", "HSE06+SOC single point (8 atoms, 75 k-points): 2.9 min on 16 vCPUs (AMD EPYC).", "HSE06+SOC single point with band energies, 2 runs (8 atoms, 75 k-points, bands at 3 k-points): 2.5 min each on 32 vCPUs (AMD EPYC).", "Together these used 4.3 vCPU-hours."]}}